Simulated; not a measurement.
{"formula": "Ti2Ni9Cu", "space_group": "P4/mmm", "property": "Bader charges", "method": {"name": "r²SCAN, with Bader's analysis of the density", "program": "our DFT code", "known_error": "In our tests on over 100 crystals, our DFT code's and VASP's mean charges of an element differed by 0.01 e in the median, and by about 0.3 e at most, in perchlorates, where our DFT code's match a calculation with all the electrons."}, "notes": ["Sites are numbered by element in the order of the structure's list, and are given only where an element's atoms differ by 0.05 e or more.", "A Bader charge is not an oxidation state: in a salt it's usually smaller, and in an alloy it also counts how the atoms share the space.", "Our own script averages the atoms' charges, and gives any maximum of the density on a bond between two like atoms of a non-metal or metalloid to those atoms.", "Electrons between the atoms, as in an electride, count as an atom's unless the density has a maximum there.", "The remaining notes are on the crystal's structure and ground state.", "r²SCAN can give a metal moments that are too large, or that the real one lacks, and can choose the wrong order."], "caution": "The crystal's structure or ground state is in some doubt; see the notes after the results.", "structure": {"cell": {"a": 3.554, "c": 10.609}, "sites": [["Ti", "2g", 0, 0, 0.3281], ["Ni", "1c", 0.5, 0.5, 0], ["Ni", "2e", 0, 0.5, 0.5], ["Ni", "2h", 0.5, 0.5, 0.3327], ["Ni", "4i", 0, 0.5, 0.1632], ["Cu", "1a", 0, 0, 0]], "relaxed_in": "r²SCAN", "starting_structure": "a calculated one from the Alexandria database"}, "values": {"mean_charges_e": {"Ti": 1.45, "Ni": -0.33, "Cu": 0.02}, "charges_of_unlike_sites_e": {"Ni1": -0.01, "Ni2": -0.46, "Ni3": -0.47, "Ni4": -0.26}, "mean_basin_volumes_Å3": {"Ti": 8.8, "Ni": 11.8, "Cu": 10.7}}, "ground_state": {"method": "r²SCAN", "program": "our DFT code", "energy_above_hull_meV_per_atom": 29, "magnetic_order": "ferromagnetic", "kind_of_order_is_decided_in_this_method": false}, "notes_on_the_results": {"notes": ["The remaining notes are on the crystal's structure and ground state.", "The magnetic order is undecided, since the lowest states are too close to rank with confidence."]}, "run_times": {"this_property": ["Our DFT code, r²SCAN single point with Bader charges (12 atoms, 784 k-points, spin-polarised): 43 s on 16 vCPUs (AMD EPYC)."]}}